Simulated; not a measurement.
{"formula": "TlBe2NpCl8", "space_group": "R-3", "property": "Mössbauer parameters", "of": {"nucleus": "237Np"}, "method": {"name": "r²SCAN", "program": "dft", "known_error": "In our tests its isomer shifts missed 6 measured ones by 6 mm/s on average, of a range of 92."}, "notes": ["The parameters are for atoms at rest. They are calculated with harder PAW data than usual. Velocities are for the γ ray of 59.54 keV. They are calculated without the U, on the structure and in the magnetic order that r²SCAN+U gave. The coupling is eQVzz, for the ground level's tabulated quadrupole moment Q of +3886 mb (Stone, IAEA, INDC(NDS)-0833, 2021).", "The isomer shift is against NpAl₂, from the density at the nucleus by a straight line that is fitted to the measured shifts of 6 sites. So few sites, of which only one is in a metal, make the known error itself unsure. The one of Np(VI) was missed by 16 mm/s when it was left out of the fit. We haven't compared this nucleus's calculated couplings with measured ones.", "Spin–orbit coupling is left out, which can move the gradients at and beside Tl and Np. In our tests it moved some heavy elements' by next to nothing, and Bi's in Bi₂Se₃ by over half.", "The gradients are those of the magnetic state, whose order, uneven filling of the orbitals or slight distortion can give a site a gradient or an asymmetry that the structure's symmetry forbids.", "The remaining notes are on the crystal's structure and ground state.", "The ground state's moments on neptunium are the spins alone, without the orbital moments that spin–orbit coupling brings. The real moments on neptunium, and their order, may be quite different, or they may vanish.", "r²SCAN+U can choose the wrong magnetic order, or give one to a crystal that really has none."], "caution": "The crystal's structure or ground state is in some doubt; see the notes after the results.", "values": {"sites": {"Np": {"isomer_shift_mm_per_s": 31, "quadrupole_coupling_mm_per_s": null}}}, "structure": {"cell": {"a": 6.186, "c": 27.739}, "sites": [["Tl", "3a", 0, 0, 0], ["Be", "6c", 0, 0, 0.2546], ["Np", "3b", 0, 0, 0.5], ["Cl", "6c", 0, 0, 0.3242], ["Cl", "18f", 0.0154, 0.3187, 0.7727]], "relaxed_in": "r²SCAN+U (U = 1 eV on Np)", "starting_structure": "a calculated one from the Alexandria database"}, "ground_state": {"method": "r²SCAN+U", "program": "dft", "energy_above_hull_meV_per_atom": 56, "magnetic_order": "ferromagnetic", "kind_of_order_is_decided_in_this_method": false}, "notes_on_the_results": {"notes": ["At Np the calculation gives a quadrupole coupling eQVzz of −29.82 mm/s, from Vzz = −15.2 along c and η = 0, with Vzz in 10²¹ V/m².", "No quadrupole coupling is given as a value, since the f shell may be partly filled, and this calculation can't be relied on for which of its orbitals are filled.", "No hyperfine field is given, since at Np it usually comes mostly from the 5f electrons' orbital moment, which needs spin–orbit coupling.", "The remaining notes are on the crystal's structure and ground state.", "The magnetic order is undecided, since the lowest states are too close to rank with confidence.", "The electrons with a U may settle in several states, and this is the lowest that a search found in this cell."]}, "run_times": {"this_property": ["r²SCAN single point (12 atoms, 32 k-points, spin-polarised): 37 s on 4 vCPUs (Intel Xeon).", "r²SCAN single point (12 atoms, 196 k-points, spin-polarised): 33 s on 16 vCPUs (Intel Xeon).", "r²SCAN single point with electric field gradients (12 atoms, 196 k-points, spin-polarised, 800 eV cutoff): 2.1 min on 16 vCPUs (Intel Xeon).", "Together these used 46 vCPU-minutes."]}}